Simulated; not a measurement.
{"formula": "Mg2CdSeS2", "space_group": "Cmc2_1", "property": "point defect", "of": {"defect": "Li on Mg's site"}, "method": {"name": "r²SCAN+rVV10 supercell at one k-point, searched from several starting structures in PBEsol, corrected for its size, and set against HSE06's band edges", "program": "VASP 6.6.1, with our DFT code for the band edges and the permittivity, and pydefect 0.10.1 for the correction", "known_error": "Twenty-four acceptors' levels were 0.26 eV from measured ones on average, and mostly too deep; formation energies were 0.5 eV off for Schottky and Frenkel pairs, nearly all in halides, and a like calculation of neutral oxygen vacancies was 0.8 eV off."}, "notes": ["Charges from +1 to −1 were calculated, in a supercell of 48 atoms whose images lie 9.7 Å apart. There, at one mean-value k-point, away from Γ, VASP relaxed eight defect structures with PBEsol, and then, with r²SCAN+rVV10, the best at each charge that the defect held. A relaxation stops, often at its first step in the second functional, once it is predicted to gain under 4 meV more in the first or 8 meV in the second, and that gain is counted. One that runs out of steps may have up to 50 meV left. The size correction (after Kumagai and Oba) uses a static permittivity of 7.0 to 7.7 by axis.", "Only the nearest neighbours are listed, so longer bonds may be left out.", "The remaining notes are on the crystal's structure and ground state.", "The gap in r²SCAN+rVV10 is typically 20 to 30% too narrow, by our tests."], "caution": "Some of these results are doubtful; see the notes after them.", "values": {"stable_charges": null, "transition_levels": null, "formation_energy_with_fermi_level_at_valence_band_top_eV": null, "formation_energy_with_fermi_level_in_mid_gap_eV": null}, "structure": {"cell": {"a": 12.379, "b": 7.112, "c": 6.644}, "sites": [["Mg", "8b", 0.1739, 0.1601, 0], ["Cd", "4a", 0, 0.3201, 0.4829], ["Se", "4a", 0, 0.3205, 0.8823], ["S", "8b", 0.1735, 0.1604, 0.3684]], "relaxed_in": "r²SCAN+rVV10", "starting_structure": "a calculated one from the Alexandria database"}, "ground_state": {"method": "r²SCAN+rVV10", "program": "our DFT code", "energy_above_hull_meV_per_atom": 59, "magnetic_order": "none"}, "notes_on_the_results": {"notes": ["The band edges are HSE06's, by our DFT code, 3.4 eV apart. Aligned by the mean electrostatic potential, HSE06's valence-band top lies 0.37 eV below r²SCAN+rVV10's, and its conduction-band bottom 0.14 eV above r²SCAN+rVV10's, whose gap is 2.92 eV with the supercell's settings. Unless it is said below, a deep level stays put while those edges move, so its depth changes by that edge's shift.", "The defect's levels aren't settled, since at a charge of +1 the whole cell rearranged. Started from the same rearrangement, the perfect supercell gains nothing that matters in PBEsol, so the rearrangement is the defect's own, and reaches too far for this cell.", "The study goes on without counting those runs of the defect, so none of the numbers below is settled. As the Fermi level rises through the gap, the defect's charge goes from 0 to −1. (0/−1) lies 1.06 eV above the valence-band top and 2.38 eV below the conduction-band bottom: its hole traps itself on a single Se (one with 2 Cd, 1 Li and 1 Mg neighbours). That comes from the closed shell's own orbital, counted from the band edge, which avoids the self-interaction that spreads such a carrier. This level moves with that edge, so HSE06's shift is no part of its depth.", "At a charge of −1, it has 3 S at 2.42 Å and 1 Se at 2.53 Å, where Mg had 3 S at 2.44 Å and 1 Se at 2.56 Å. At a charge of 0 the defect has the trapped hole. 73% of its orbital is on one Se. The Se's bond to Li, of 2.53 Å, lengthens by 0.60 Å, its bond to Mg, of 2.53 Å, lengthens by 0.08 Å, and its 2 bonds to Cd, of 2.62 Å, lengthen by 0.09 Å. The Se moves 0.40 Å relative to those neighbours.", "Formation energy, not settled: 0.22 eV with the Fermi level in mid-gap (0.88 eV at the valence-band top and −1.50 eV at the conduction-band bottom), under the conditions of growth that favour the defect most, with chemical potentials, counted from the elements at 0 K, of −2.21 eV for Li and −3.28 eV for Mg, in equilibrium with elemental Se, solid CdSe from the Materials Project, solid MgS from the Materials Project, solid CdS from the Materials Project and solid Li₂S from the Materials Project. Where the energy is below zero, the defect would form until it had moved the Fermi level. These energies put the crystal 59 meV per atom above its competing phases of other formulas, so it is taken as level with them, which narrows the chemical potentials' range or fixes them.", "At a charge of 0 the defect can capture an electron from the conduction-band bottom, which frees 2.38 eV. Its luminescence isn't settled, since its levels aren't, so these numbers are only for information. The atoms then move, by 5.0 amu^½ Å in mass-weighted distance, and give 0.65 eV to phonons, so the emission peaks at 1.73 eV. Of that relaxation, 0.13 eV is the correction for the cell's size, mostly for the ions' polarisation beyond it. The motion and its forces are only those within the cell. By the forces that set off that motion, the phonons' mean energy is 25 meV, and so the Huang–Rhys factor is 26. That makes the band 0.30 eV wide at half its height in the cold, and 0.45 eV at 300 K. The two states' parabolas cross 1.2 eV up, which is the classical barrier to capture without light. Any error in HSE06's gap passes into these energies.", "At a charge of +1 at least one starting structure didn't settle, or rearranged the whole cell, and is left out.", "These further numbers aren't settled. A state at a charge of +1 isn't counted, since the whole cell rearranged. If it is counted, then by r²SCAN+rVV10's own states, at +1, 0 and −1, without the trapped one, the uncounted state at a charge of +1 misses being stable by 0.13 eV."]}, "run_times": {"this_property": ["Our DFT code, r²SCAN single point, 2 runs (12 atoms): 8 s (36 k-points) and 43 s (128 k-points) on 4 vCPUs.", "Our DFT code, r²SCAN single point with band energies, 3 runs (12 atoms): from 18 s (36 k-points, bands at 4 k-points) to 36 s (36 k-points, bands at 63 k-points) on 4 vCPUs (Intel Xeon), summing to 77 s.", "Our DFT code, HSE06 single point with band energies (12 atoms, 36 k-points, bands at 1 k-point): 70 s on 16 vCPUs (Intel Xeon).", "Our DFT code, r²SCAN DFPT Γ-point phonons, permittivity and Born charges with their ground state (12 atoms, 72 k-points, further k-points of its own for the field's response): 35 s on 16 vCPUs (AMD EPYC).", "pydefect, finite-size charge corrections, 14 runs: 2 to 3 s each on 4 vCPUs, summing to 34 s.", "Its runs, timed or not, include those on the perfect crystal, and any on an element, but not those behind its hull of competing phases."]}}